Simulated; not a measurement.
{"material": "amorphous Ge₀.₈Mg₀.₂O₁.₈ on 4H-SiC", "family": "amorphous insulators on GaN and silicon carbide", "design": {"channel": "4H-SiC", "host": "Ge", "guest": "Mg", "share": 0.2, "nitrogen": 0}, "what": "one cell of amorphous Ge₀.₈Mg₀.₂O₁.₈", "formula": "Mg8Ge32O72", "method": "Quenched from the melt with the learned potential PET-MAD, which also gave the vibrations, and relaxed with its cell in r²SCAN (our DFT code). The gap with vibrations is from one snapshot, so its difference from the gap at rest is noisy. A gap is at Γ. It passes over one filled level for every 20 anions, and up to as many empty ones that are spread over fewer than ten atoms. The optical permittivity is from r²SCAN in VASP.", "check_against_measurements": {"summary": "Barriers for holes were compared with 18 photoemission values from three groups, mostly of simple oxides on GaN. A change of insulator within one group's values was 0.63 eV off, against 1.03 eV for predicting no change, but among the metal oxides alone it was hardly better than predicting no change. Barriers for electrons failed the same check (1.6 eV off, no better than no change), and oxynitrides, the interface's own dipole and the other properties are unchecked.", "properties": {"barrier for holes": {"bar": "missed, with an error in a change of 0.63 eV, where 0.5 was allowed and predicting no change gives 1.03", "least_change_taken_as_resolved": "0.65 eV"}}, "failed": {"barrier for electrons": "an error in a change of 1.63 eV, against a bar of 0.50 and 1.60 for predicting no change"}}, "known_limit": "Against 12 measured cases on GaN and SiC, ten of this method's conduction edges were within about 0.8 eV, as often high as low. MgO's was about 3 eV too low, and that of an oxide of Al and Ti 1.5 eV too high. So a change in the barrier for electrons between insulators was no better than predicting none.", "caveats": ["By our own rule, a cell is partly crystallised if its cations' strongest Bragg peak is over half a perfect crystal's. Glassy ones have 0.15 to 0.4 of it, and some lie between.", "The hybrid's gaps of these glasses can miss those of real films by about 2 eV either way. Silica's is 9.9 eV against a measured 8.9 (Afanas'ev and Stesmans, 2000), and MgO's barriers on GaN are 2.3 eV for holes and 0.1 for electrons, against a measured 1.2 and 2.8 (Supardan and colleagues, 2019)."], "quench_ps": 14.7, "partly_crystallised": false, "density_g_cm3": 3.826, "optical_permittivity_zz": 2.788, "gap_ev": {"r2scan": 3.124, "hse06": 4.293, "dielectric_dependent_pbe0": 6.177, "dielectric_dependent_pbe0_with_vibrations": 5.953}, "cations": {"Ge": {"anions_around": 4.281, "median_bond_angstrom": 1.766}, "Mg": {"anions_around": 4.875, "median_bond_angstrom": 2.063}}, "largest_force_left_ev_angstrom": 0.038, "structure_from_learned_potential": {"lattice_angstrom": [[11.734, 0.0, 0.0], [0.0, 11.734, 0.0], [0.0, 0.0, 11.734]], "sites_fractional": [["O", 0.8197, 0.9355, 0.7688], ["Ge", 0.271, 0.9839, 0.2323], ["Ge", 0.0376, 0.4351, 0.636], ["Ge", 0.9407, 0.8637, 0.7267], ["Ge", 0.5331, 0.8617, 0.9553], ["O", 0.2187, 0.4631, 0.3228], ["O", 0.9766, 0.349, 0.9231], ["O", 0.3957, 0.1384, 0.5704], ["Ge", 0.3635, 0.7699, 0.3614], ["O", 0.4274, 0.8526, 0.4734], ["O", 0.0609, 0.609, 0.6794], ["Mg", 0.0725, 0.3719, 0.3443], ["Ge", 0.4934, 0.2302, 0.8275], ["O", 0.8124, 0.9425, 0.0825], ["O", 0.4964, 0.576, 0.6328], ["O", 0.9211, 0.5138, 0.5655], ["O", 0.9649, 0.2997, 0.6409], ["O", 0.7957, 0.0862, 0.3103], ["O", 0.0255, 0.11, 0.492], ["Ge", 0.1026, 0.6738, 0.8065], ["Ge", 0.1178, 0.1634, 0.1462], ["Ge", 0.6297, 0.6423, 0.6493], ["Ge", 0.4518, 0.4305, 0.2671], ["Ge", 0.2112, 0.5459, 0.4592], ["O", 0.9785, 0.1965, 0.1141], ["O", 0.1697, 0.2509, 0.2603], ["Mg", 0.2689, 0.3325, 0.671], ["O", 0.5404, 0.9836, 0.5819], ["O", 0.5559, 0.7162, 0.932], ["Ge", 0.1602, 0.1057, 0.5509], ["O", 0.1117, 0.4336, 0.4999], ["Ge", 0.0477, 0.465, 0.9857], ["O", 0.4584, 0.7431, 0.2483], ["O", 0.7026, 0.5772, 0.5374], ["O", 0.5695, 0.3983, 0.175], ["O", 0.3243, 0.6422, 0.4178], ["Mg", 0.7767, 0.9907, 0.9217], ["O", 0.1402, 0.4063, 0.7351], ["Mg", 0.7802, 0.0978, 0.1502], ["O", 0.9441, 0.5418, 0.0606], ["Ge", 0.2937, 0.8738, 0.8269], ["O", 0.6945, 0.7366, 0.1795], ["Ge", 0.9295, 0.2259, 0.5185], ["Ge", 0.467, 0.4728, 0.5296], ["O", 0.8018, 0.1538, 0.9833], ["O", 0.504, 0.5044, 0.3843], ["O", 0.9258, 0.3122, 0.3985], ["O", 0.3485, 0.0859, 0.3209], ["Ge", 0.9963, 0.6119, 0.1837], ["Ge", 0.2224, 0.5123, 0.1793], ["O", 0.7307, 0.9414, 0.5044], ["O", 0.693, 0.531, 0.007], ["O", 0.582, 0.2862, 0.9382], ["O", 0.1096, 0.6598, 0.4679], ["O", 0.4121, 0.2974, 0.3288], ["Ge", 0.5543, 0.2727, 0.0833], ["O", 0.7402, 0.5362, 0.3146], ["O", 0.7924, 0.7491, 0.9585], ["O", 0.9989, 0.1112, 0.8769], ["O", 0.9294, 0.7447, 0.1782], ["O", 0.1314, 0.0291, 0.2098], ["O", 0.2415, 0.9855, 0.5199], ["O", 0.6018, 0.1512, 0.4449], ["O", 0.3709, 0.5046, 0.1646], ["O", 0.7055, 0.6173, 0.7735], ["O", 0.6177, 0.7894, 0.623], ["O", 0.5738, 0.9437, 0.3258], ["Ge", 0.3852, 0.9815, 0.5769], ["Ge", 0.5347, 0.1956, 0.5769], ["Ge", 0.2875, 0.2211, 0.3528], ["O", 0.8018, 0.1586, 0.5513], ["O", 0.6189, 0.1651, 0.161], ["O", 0.4171, 0.1151, 0.8969], ["O", 0.3178, 0.4583, 0.5433], ["O", 0.1517, 0.4161, 0.0865], ["O", 0.633, 0.7541, 0.3909], ["Ge", 0.6874, 0.6452, 0.92], ["Ge", 0.5936, 0.8727, 0.4839], ["Ge", 0.8135, 0.7961, 0.0988], ["Mg", 0.6606, 0.9371, 0.7056], ["O", 0.2583, 0.8536, 0.2954], ["O", 0.1207, 0.5695, 0.9103], ["O", 0.3987, 0.3195, 0.7667], ["O", 0.9179, 0.7814, 0.6062], ["O", 0.5626, 0.9048, 0.097], ["O", 0.3855, 0.8635, 0.9409], ["O", 0.585, 0.1709, 0.7185], ["O", 0.988, 0.5053, 0.2851], ["O", 0.2199, 0.2326, 0.4835], ["O", 0.3506, 0.0092, 0.1095], ["Ge", 0.3424, 0.1319, 0.0225], ["Ge", 0.9353, 0.2126, 0.966], ["Ge", 0.1067, 0.0591, 0.7919], ["Mg", 0.6774, 0.5413, 0.1644], ["O", 0.2345, 0.7423, 0.7934], ["O", 0.1782, 0.152, 0.6947], ["O", 0.1467, 0.6398, 0.169], ["O", 0.5342, 0.3433, 0.5569], ["O", 0.2002, 0.9811, 0.877], ["O", 0.0479, 0.9659, 0.6916], ["Ge", 0.5797, 0.8283, 0.2257], ["Ge", 0.7413, 0.0775, 0.4421], ["O", 0.1983, 0.1744, 0.0214], ["O", 0.6184, 0.9477, 0.8704], ["Ge", 0.7376, 0.6496, 0.4111], ["Mg", 0.8726, 0.4714, 0.4012], ["Ge", 0.9778, 0.6577, 0.5447], ["Mg", 0.5313, 0.1065, 0.2936], ["O", 0.371, 0.9212, 0.7112], ["O", 0.0021, 0.781, 0.8374], ["O", 0.8841, 0.6746, 0.4182], ["O", 0.4059, 0.2457, 0.0984]]}, "structure_after_r2scan": {"lattice_angstrom": [[12.218, 0.062, -0.16], [0.062, 11.39, 0.149], [-0.16, 0.149, 11.45]], "sites_fractional": [["O", 0.8272, 0.947, 0.7658], ["Ge", 0.2648, 0.9754, 0.2211], ["Ge", 0.033, 0.4315, 0.6528], ["Ge", 0.946, 0.8763, 0.727], ["Ge", 0.5413, 0.8571, 0.9498], ["O", 0.2129, 0.4644, 0.3342], ["O", 0.9667, 0.3619, 0.9123], ["O", 0.3886, 0.147, 0.521], ["Ge", 0.3613, 0.7639, 0.3572], ["O", 0.4247, 0.8547, 0.4657], ["O", 0.0574, 0.6149, 0.6868], ["Mg", 0.0851, 0.3543, 0.3637], ["Ge", 0.4859, 0.2273, 0.818], ["O", 0.8034, 0.9405, 0.0873], ["O", 0.4938, 0.5805, 0.6323], ["O", 0.9245, 0.512, 0.5719], ["O", 0.9691, 0.289, 0.6553], ["O", 0.8066, 0.0829, 0.316], ["O", 0.0122, 0.0963, 0.5026], ["Ge", 0.107, 0.6872, 0.8091], ["Ge", 0.1384, 0.1829, 0.1357], ["Ge", 0.623, 0.6427, 0.653], ["Ge", 0.44, 0.427, 0.2665], ["Ge", 0.2053, 0.5478, 0.4688], ["O", 0.0013, 0.2165, 0.1106], ["O", 0.1948, 0.2555, 0.2565], ["Mg", 0.2516, 0.3406, 0.6802], ["O", 0.528, 0.9975, 0.569], ["O", 0.5677, 0.706, 0.9479], ["Ge", 0.1465, 0.0956, 0.5529], ["O", 0.1178, 0.429, 0.5249], ["Ge", 0.0513, 0.4697, 0.975], ["O", 0.4582, 0.7402, 0.249], ["O", 0.7012, 0.5771, 0.5484], ["O", 0.5527, 0.4035, 0.1716], ["O", 0.3165, 0.6464, 0.4357], ["Mg", 0.7791, 0.9917, 0.9217], ["O", 0.1297, 0.4055, 0.7632], ["Mg", 0.7852, 0.0994, 0.1526], ["O", 0.9521, 0.5497, 0.0486], ["Ge", 0.302, 0.8794, 0.8179], ["O", 0.6898, 0.7311, 0.1815], ["Ge", 0.9266, 0.22, 0.5289], ["Ge", 0.456, 0.4739, 0.5322], ["O", 0.8182, 0.1551, 0.9836], ["O", 0.4877, 0.51, 0.3824], ["O", 0.9356, 0.31, 0.4064], ["O", 0.3483, 0.0703, 0.3107], ["Ge", 0.9972, 0.6096, 0.1812], ["Ge", 0.2111, 0.5073, 0.1835], ["O", 0.7177, 0.9511, 0.5151], ["O", 0.7045, 0.5141, 0.0188], ["O", 0.5699, 0.2934, 0.9288], ["O", 0.1016, 0.6605, 0.4671], ["O", 0.4116, 0.2902, 0.3347], ["Ge", 0.5589, 0.2748, 0.0787], ["O", 0.739, 0.5275, 0.3241], ["O", 0.7938, 0.7421, 0.9619], ["O", 0.0171, 0.1133, 0.8905], ["O", 0.9222, 0.7407, 0.1881], ["O", 0.1364, 0.0366, 0.1927], ["O", 0.2342, 0.9831, 0.5105], ["O", 0.604, 0.1614, 0.4284], ["O", 0.3524, 0.4975, 0.1629], ["O", 0.7006, 0.6114, 0.7785], ["O", 0.6089, 0.7954, 0.6249], ["O", 0.5721, 0.9481, 0.322], ["Ge", 0.3777, 0.9821, 0.5557], ["Ge", 0.528, 0.1911, 0.558], ["Ge", 0.2979, 0.2034, 0.3695], ["O", 0.796, 0.1675, 0.5544], ["O", 0.6395, 0.1769, 0.1607], ["O", 0.4259, 0.1052, 0.8947], ["O", 0.3145, 0.4567, 0.5535], ["O", 0.1455, 0.4103, 0.0851], ["O", 0.6339, 0.7557, 0.3922], ["Ge", 0.6936, 0.6339, 0.9285], ["Ge", 0.5882, 0.8805, 0.4797], ["Ge", 0.8083, 0.7903, 0.1055], ["Mg", 0.6693, 0.9457, 0.6974], ["O", 0.2526, 0.8402, 0.2873], ["O", 0.1327, 0.5833, 0.9195], ["O", 0.3874, 0.3161, 0.76], ["O", 0.9262, 0.7953, 0.6022], ["O", 0.559, 0.9078, 0.0942], ["O", 0.4009, 0.8461, 0.9223], ["O", 0.5687, 0.1638, 0.7085], ["O", 0.9937, 0.497, 0.2847], ["O", 0.1942, 0.2235, 0.4706], ["O", 0.3422, 0.9838, 0.0961], ["Ge", 0.3511, 0.1181, 0.0194], ["Ge", 0.9435, 0.2197, 0.9655], ["Ge", 0.1181, 0.0669, 0.8014], ["Mg", 0.6676, 0.5363, 0.1742], ["O", 0.2308, 0.7553, 0.7764], ["O", 0.1819, 0.1561, 0.693], ["O", 0.1407, 0.6412, 0.1704], ["O", 0.5309, 0.3451, 0.5578], ["O", 0.2167, 0.9855, 0.8822], ["O", 0.0573, 0.9741, 0.6982], ["Ge", 0.5776, 0.8249, 0.2264], ["Ge", 0.738, 0.087, 0.4401], ["O", 0.222, 0.1888, 0.0125], ["O", 0.628, 0.9425, 0.8652], ["Ge", 0.7364, 0.6459, 0.4179], ["Mg", 0.8815, 0.4716, 0.3981], ["Ge", 0.9774, 0.6615, 0.5475], ["Mg", 0.523, 0.1139, 0.2718], ["O", 0.3681, 0.9438, 0.7021], ["O", 0.0067, 0.7918, 0.8443], ["O", 0.8773, 0.6725, 0.4225], ["O", 0.4316, 0.2066, 0.1153]]}, "run_times": ["r²SCAN and HSE06 on the channel's crystal in our DFT code (8 atoms): 8 s on 16 vCPUs (Intel Xeon).", "melt, quench and vibrations of the glass with PET-MAD, 6 runs (112 atoms): 919 to 2,977 s each on 4 vCPUs (AMD EPYC, Intel Xeon).", "r²SCAN relaxation of the glass in our DFT code, 6 runs (112 atoms): 230 to 579 s each on 16 vCPUs (AMD EPYC, Intel Xeon).", "levels of the glass in our DFT code, once with HSE06 and twice with dielectric-dependent PBE0, 6 runs (112 atoms): 541 to 1,096 s each on 16 vCPUs (Intel Xeon).", "melt and quench of the insulator on the channel with PET-MAD, 10 runs (292 atoms): 1,244 to 2,317 s each on 16 vCPUs (AMD EPYC).", "r²SCAN relaxation of the stack in our DFT code, 10 runs (388 atoms): 283 to 637 s each on 16 vCPUs (AMD EPYC, Intel Xeon)."]}